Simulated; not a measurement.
{"formula": "Y5CoAg2", "space_group": "Pbam", "property": "electric field gradients and quadrupole couplings", "method": {"name": "r²SCAN", "program": "dft", "known_error": "In our tests on 74 crystals, 83 quadrupole couplings of various elements lay typically 10% from the measured ones, and within 25% four times in five, though small ones can be far off."}, "notes": ["The gradients are for atoms at rest. Vzz is the tensor's principal value of largest size. A coupling is the size of eQVzz/h, for the isotope's tabulated quadrupole moment Q (Stone, IAEA, INDC(NDS)-0833, 2021). A site's number counts its element's sites in the structure's order.", "The remaining notes are on the crystal's structure and ground state.", "r²SCAN puts the magnetic metals Cr, Fe and Co too low in energy beside many of their compounds, so one that has been made can seem unstable, most of all where that element is among its competing phases."], "caution": "Some of these results are doubtful; see the notes after them.", "structure": {"cell": {"a": 8.814, "b": 11.731, "c": 4.022}, "sites": [["Y", "2a", 0, 0, 0], ["Y", "4g", 0.149, 0.3086, 0], ["Y", "4h", 0.1745, 0.5772, 0.5], ["Co", "2c", 0, 0.5, 0], ["Ag", "4h", 0.0638, 0.8242, 0.5]], "relaxed_in": "r²SCAN", "starting_structure": "a calculated one from the Alexandria database"}, "values": {"sites": {"Y1": {"Vzz_1e21_V_per_m2": 5.4, "asymmetry": 0.02}, "Y2": {"Vzz_1e21_V_per_m2": 3.53, "asymmetry": 0.77}, "Y3": {"Vzz_1e21_V_per_m2": 4.3, "asymmetry": 0.28}, "Co": {"Vzz_1e21_V_per_m2": 3.34, "asymmetry": 0.78, "Vzz_axis": "towards a neighbouring Y", "isotope": "59Co", "quadrupole_coupling_size_MHz": 33.9, "highest_NQR_line_MHz": 6.8}, "Ag": {"Vzz_1e21_V_per_m2": -13.1, "asymmetry": 0.28}}}, "ground_state": {"method": "r²SCAN", "program": "dft", "energy_above_hull_meV_per_atom": 40, "magnetic_order": "none"}, "notes_on_the_results": {"notes": ["By Löwdin's projections, Co's d orbitals hold 8.04 electrons, and dxy + dx²−y² − (dxz + dyz)/2 − dz² is +0.01, with z along the axis of Vzz. These counts move charge from anions to cations, so they compare only between sites with like neighbours, and to about 0.03 electron. A positive imbalance makes Vzz more positive, but uneven p orbitals, which aren't counted, often outweigh it.", "At Y1, Y2, Y3 and Ag, a coarser mesh of k-points may change the gradient by up to a quarter, or by 0.04 × 10²¹ V/m² where it is small."]}, "run_times": {"this_property": ["r²SCAN single point with electric field gradients, 2 runs (16 atoms): 20 s (216 k-points) and 21 s (440 k-points) on 16 vCPUs (AMD EPYC).", "r²SCAN single point (16 atoms, 216 k-points): 33 s on 16 vCPUs (Intel Xeon).", "Together these used 20 vCPU-minutes."]}}